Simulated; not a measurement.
{"fragment": "AlHI", "formula": "AlHI", "face": "CoAl(110)", "about": "Part of a network of reactions for the thermal atomic layer deposition of CoAl on itself. The slab was cut from the crystal at rev-vdW-DF2's lattice (a = 2.839 Å), and is 6.2 Å thick, with its lowest 50% of atoms held and Al and Co outermost. It's the face that NiAl and RhAl have lowest in rev-vdW-DF2, and its surface energy is 5% above that of CoAl's own lowest, (210), at the middle of the film's range of chemical potentials. In rev-vdW-DF2's tests of this slab with Cl, CO and an adatom, a finer k-mesh than the energies' moved an energy of adsorption by up to 0.02 eV (0.8%), a wider cell (where the site was the same) by 0.006 eV (0.3%), and more held layers by 0.04 eV (1.9%), where the percentages are of those energies' mean size. The clean slab has no moment in rev-vdW-DF2, but r²SCAN+rVV10 has a magnetic state that is 41 meV an atom lower, which isn't used.", "method": "Plane-wave PAW DFT. rev-vdW-DF2 made the structures and vibrations, from starts that learned potentials proposed, and r²SCAN+rVV10, optB88-vdW and RPBE are single points on those structures. optB88-vdW is close kin to rev-vdW-DF2, so their agreement shows little, and RPBE has no dispersion, so it binds large fragments too weakly. A star marks what is adsorbed. Each fragment is alone in its cell on a clean face, where a film that grows is crowded and rough. Energies are electronic, with no zero-point energy unless they say so. The slab is Al32Co32, with its lowest 32 atoms held, in a cell of 0.91 nm² by 22.5 Å, with a dipole correction. Its k-mesh is 2×2 shifted for structures and 3×3 shifted for energies, which are extrapolated from a Gaussian smearing of 0.2 eV. Each energy had a search for lower electronic states. rev-vdW-DF2's also tested for a magnet, and the other methods have spin only where it found one. Free molecules and solids were relaxed in rev-vdW-DF2 too, in cells and meshes of their own, and each method has one cutoff for them and the slab. Atoms count as bonded within 1.22 times the sum of their covalent radii plus 0.1 Å, and hollows of different stacking aren't told apart. Wavenumbers are with the slab held still, so by the reduced mass the stretch of a bond to one of its atoms is too low, by up to about half where that atom is much the lighter.", "search": "The learned potential PET-MAD relaxed 40 starts, which were made by docking it at random sites. It then tried 16 changes to the lowest. Another learned potential relaxed 96 more starts. DFT relaxed 2 of the proposed structures.", "known_errors": ["Against 9 binding energies of H, O and small molecules on Ru, Rh and Ir, derived from measurements, the mean absolute error was 0.33 eV (29% of the mean size) in rev-vdW-DF2, 0.49 (43%) in r²SCAN+rVV10, 0.33 (29%) in optB88-vdW and 0.29 (25%) in RPBE. In rev-vdW-DF2, all of them were too strong. RPBE's error is mostly that of NH₃ and two alkanes, which it binds too weakly or not at all. In rev-vdW-DF2, 7 differences between them of over 0.2 eV (0.61 on average) were 25% off, and 100% had the right sign. So rev-vdW-DF2 missed our pass mark (0.2 eV and 25%, with differences under 50% off and 85% right in sign). Trends between faces are barely tested. No measured case had a halogen, a precursor or a large ligand, or was on Mo or a compound.", "In all 26 whole reactions that were checked against tabulated enthalpies (of metal halides, carbonyls and RuO₄), all four methods put the way from the gaseous precursor to the film too far uphill, by a mean 1.6 to 1.9 eV a molecule (47% to 57% of the mean size). Their spread doesn't show this error, and how it's shared among the steps is unknown.", "A random 75 early fragments were searched again, about three times as hard and from another seed. In rev-vdW-DF2 that found a state over 0.1 eV lower (3% of a mean formation energy) in 6 of them, by at most 0.8 eV. The larger ones among them had had about 50 to 65 starts on PET-MAD, where later ones have 112."], "first_starts_that_became_something_else_on_PET-MAD": {"AlH* + I*": 16, "AlI* + H*": 9, "Al* + H* + I*": 3}, "formation_energy_eV": {"reaction": "Al(solid) + HI(g) → AlHI*", "rev-vdW-DF2": -3.15, "r²SCAN+rVV10": -3.47, "optB88-vdW": -3.21, "RPBE": -2.71, "range": "0.76 eV, 24% of their mean size (0.32 eV without RPBE)", "signs": "agree"}, "in_rev-vdW-DF2": {"bonded": "Al to 2 Al and 2 Co; H to 1 Co", "bonds_to_the_slab_Å": {"Al1–Co(s)": [2.31, 2.37], "Al1–Al(s)": [2.78, 2.78], "H2–Co(s)": [1.53]}, "own_bonds_Å": {"Al1–H2": 2.0, "Al1–I3": 2.48}, "bader_charge_e": 0.54, "bader_charges_e": {"Al1": 1.6, "H2": -0.36, "I3": -0.69}, "work_function_eV": {"clean": 5.0, "with_it": 5.16}, "d_band_centre_of_the_bonded_atoms_when_clean_eV": -0.72, "largest_move_of_a_slab_atom_Å": 0.14, "wavenumbers_cm-1": "17 25 104 175 182 240 450 538 1763", "structure_Å": "Al1 0.00 0.00 1.75; H2 -1.14 -1.60 1.40; I3 -0.03 -0.02 4.23; Al(s) -1.74 1.15 -0.09; Al(s) 1.66 -1.26 -0.09; Co(s) 0.76 1.07 -0.15; Co(s) -0.88 -1.24 -0.07"}, "doubts": ["Some of these results are doubtful; see the notes after them."], "notes_on_the_results": {"doubts": ["In DFT 1 of its 2 starts didn't stay whole, and the lowest of those became AlH* + I*, so this minimum may be a high and short-lived one, whose energy is no guide to how strongly the face binds it."]}, "run_times": ["a search for a fragment's poses with the learned potential PET-MAD (67 atoms): 162 s on 16 vCPUs (AMD EPYC).", "relaxations with a learned potential, and not DFT (67 atoms): 9 s on one shared H100.", "rev-vdW-DF2 relaxation of a slab, 3 runs (64 to 67 atoms): 17 to 105 s each on 16 vCPUs (AMD EPYC).", "rev-vdW-DF2 single point on a slab, with a search for lower electronic states, 3 runs (64 to 67 atoms): 11 to 232 s each on 16 vCPUs (AMD EPYC).", "r²SCAN+rVV10 single point on a slab, with a search for lower electronic states, 2 runs (64 to 67 atoms): 62 to 147 s each on 16 vCPUs (AMD EPYC).", "optB88-vdW single point on a slab, with a search for lower electronic states, 2 runs (64 to 67 atoms): 23 to 40 s each on 16 vCPUs (AMD EPYC).", "RPBE single point on a slab, with a search for lower electronic states, 2 runs (64 to 67 atoms): 15 to 36 s each on 16 vCPUs (AMD EPYC).", "rev-vdW-DF2 force constants of an adsorbate by finite differences in the DFT code (67 atoms): 158 s on 16 vCPUs (AMD EPYC)."]}